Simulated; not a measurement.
{"formula": "Ca2Fe2O5", "space_group": "Fmmm", "property": "effective masses", "method": {"name": "r²SCAN+U without spin–orbit coupling or phonons, as the bare bands' conductivity masses, averaged over each edge's carriers at 300 K", "program": "The DFT code and BoltzTraP2 26.3.1"}, "notes": ["A carrier's mass is the harmonic mean over directions.", "The distance to the next band is the least at one k-point, among the states within 0.1 eV of the edge.", "The moments are held in their order, which a real crystal may have lost at 300 K. Another order, even of nearly the same energy, can halve or double a heavy mass.", "Values are capped at 50 mₑ. A heavier mass is only rough, and the interpolation's noise can make it far too light.", "These masses can depend strongly on the U, and with the same U two codes differed by a quarter in one of our tests. Real carriers in such a crystal may hop as small polarons, which are left out.", "The remaining notes are on the crystal's structure and ground state.", "In our tests on oxides, the gap in r²SCAN with a U missed measured ones by 0.5 eV on average, and was about as often too wide as too narrow.", "r²SCAN+U can choose the wrong magnetic order, or give one to a crystal that really has none."], "caution": "Some of these results are doubtful; see the notes after them.", "values": {"electron_mass_mₑ": 4.6, "electron_masses_by_direction_mₑ": {"along a": 3.5, "along b": 4.9, "along c": 6.3}, "electron_density_of_states_mass_mₑ": 3.4, "effective_density_of_conduction_states_at_300_K_per_cm3": 1.6e+20, "distance_to_the_next_conduction_band_of_its_spin_eV": 0.0, "hole_mass_mₑ": 0.77, "hole_masses_by_direction_mₑ": {"along b": 0.49, "along a": 0.53, "along c": "over 50"}, "hole_density_of_states_mass_mₑ": 2.9, "effective_density_of_valence_states_at_300_K_per_cm3": 1.3e+20, "distance_to_the_next_valence_band_of_its_spin_eV": 0.0}, "structure": {"cell": {"a": 7.761, "b": 7.921, "c": 14.671}, "sites": [["Ca", "16m", 0, 0.2218, 0.1441], ["Fe", "8d", 0.25, 0, 0.25], ["Fe", "8g", 0.3177, 0, 0], ["O", "8f", 0.25, 0.25, 0.25], ["O", "8h", 0, 0.3304, 0], ["O", "8i", 0, 0, 0.2704], ["O", "16n", 0.2011, 0, 0.1093]], "relaxed_in": "r²SCAN+U (U = 2.5 eV on Fe)", "starting_structure": "a calculated one from the Materials Project"}, "ground_state": {"method": "r²SCAN+U", "program": "dft", "energy_above_hull_meV_per_atom": 18, "magnetic_order": "antiferromagnetic"}, "notes_on_the_results": {"notes": ["Holes: 0.49 mₑ along b, 0.53 along a and 300 along c, with a harmonic mean of 0.77. Their density-of-states mass, with all bands and valleys, is 2.93 mₑ. At the edge's own wavevector, the next band of its spin lies 0.01 eV lower. Among the states within 0.1 eV of the edge, that vertical distance falls to zero.", "The magnetic cell is twice as large as the crystal's primitive cell. That folds the bands, so the next band can be the same one, brought from another wavevector.", "The remaining notes are on the crystal's structure and ground state.", "The crystal's relaxation began in space group C2/m with 18 atoms in the primitive cell, and ended within 0.03 Å of the higher symmetry of space group Fmmm.", "The crystal lies 18 meV per atom above another structure of this formula, a measured one (COD 7229416) in space group Pnma."], "on_the_method": {"known_error": "We have no test on magnets or on bands as narrow as its electrons', whose masses depend strongly on the functional and the U, and whose real carriers often hop as small polarons."}}, "run_times": {"this_property": ["r²SCAN+U single point with band energies, 5 runs (36 atoms, 100 k-points, spin-polarised): from 30 s (bands at 34 k-points) to 3.5 min (bands at 320 k-points) on 16 vCPUs, summing to 9.7 min.", "BoltzTraP2, band interpolation and Boltzmann transport (36 atoms, 16 bands, 374 irreducible k-points): 6 s on 4 vCPUs (AMD EPYC).", "Together these used 2.6 vCPU-hours."]}}